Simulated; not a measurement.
{"formula": "Li3(NH3)12AsSe4", "space_group": "I-43m", "property": "band gap", "method": {"name": "HSE06, without phonons or spin–orbit coupling, but for the values that name the coupling", "program": "dft", "known_error": ""}, "structure": {"cell": {"a": 10.242}, "sites": [["Li", "6b", 0, 0.5, 0.5], ["As", "2a", 0, 0, 0], ["N", "24g", 0.1204, 0.1204, 0.3869], ["H", "24g", 0.0919, 0.0919, 0.2956], ["H", "48h", 0.1081, 0.2189, 0.3894], ["Se", "8c", 0.3692, 0.3692, 0.3692]], "relaxed_in": "r²SCAN+rVV10", "starting_structure": "a measured one from the Crystallography Open Database"}, "values": {"band_gap_eV": 3.05, "gap_type": "direct", "valence_top_at": "P", "conduction_bottom_at": "P", "least_direct_gap_eV": 3.05, "band_gap_with_spin_orbit_eV": 3.0}, "ground_state": {"method": "r²SCAN+rVV10", "program": "dft", "energy_above_hull_meV_per_atom": 0, "band_gap_eV": 2.33, "magnetic_order": "none"}, "notes_on_the_results": {"notes": ["The gap with spin–orbit coupling is HSE06's, less the 0.05 eV that the coupling takes from the gap in r²SCAN on this structure.", "The remaining notes are on the crystal's structure and ground state.", "Its volume ends 7% smaller than in the measured structure from which it began. The calculation leaves out thermal and zero-point expansion."]}, "run_times": {"this_property": ["HSE06 single point with band energies (56 atoms, 3×3×3 k-mesh, bands at 3 k-points): 57 s on 16 vCPUs (Intel Xeon).", "r²SCAN single point (56 atoms, 3×3×3 k-mesh): 18 s on 4 vCPUs (Intel Xeon).", "r²SCAN single point (56 atoms, 5×5×5 k-mesh): 18 s on 16 vCPUs (Intel Xeon).", "r²SCAN single point with band energies, 3 runs (56 atoms, 3×3×3 k-mesh): from 14 s (bands at 12 k-points) to 15 s (bands at 22 k-points) on 16 vCPUs (Intel Xeon), summing to 43 s.", "r²SCAN+SOC single point with band energies (56 atoms, 3×3×3 k-mesh, with a search for the band edges over many further k-points): 1.8 min on 16 vCPUs (Intel Xeon).", "Together these used 61 vCPU-minutes.", "Of these, the runs added for a study of the band edges with spin–orbit coupling (methods run: r²SCAN, r²SCAN+SOC) used 46 vCPU-minutes.", "A calculation may also rest on runs that weren't added for it."]}}